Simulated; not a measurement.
{"material": "monolayer PtTe₂ on Re(0001)", "family": "contacts to monolayer semiconductors", "design": {"channel": "1T-PtTe2", "contact": "Re", "face": null}, "system": "monolayer PtTe₂ on Re(0001)", "channel": "PtTe₂", "contact": "Re", "contact_structure": "hcp", "contact_face": "(0001)", "method": "One unstrained sheet on a slab of the contact, relaxed in r²SCAN+rVV10 by our DFT code, with 0.1 eV of Gaussian smearing, from a structure that the learned potential PET-MAD had chosen and relaxed. The free sheet's HSE06 band edges, with spin–orbit shifts from r²SCAN in VASP, are placed by the electrostatic potential at the sheet's innermost atoms. The values are the cells' weighted mean.", "check_against_measurements": {"summary": "Against published spectra of 18 monolayers on clean conductors (such as those of Bruix et al.), hole barriers were 0.20 eV off (root mean square, and 0.64 at worst), and the change from one channel to another 0.13 eV off, while three monolayer transistors' electron barriers (Xing et al. and Liu et al.) were 0.16 to 0.63 eV under the calculated ones. The change from one contact to another is much less sure: in those spectra it was 0.23 eV off, no better than predicting no change (0.20), and in devices, mostly of thicker flakes that were calculated as one sheet, it was 0.34 eV off against 0.42, a gain that rests on one laboratory's series, with only 5 of 14 large calculated changes measured at half their size or more. One more measured contact gave no result, as its relaxation didn't settle. A later comparison, with one spectrum each of MoSSe, WSSe, PtTe₂, phosphorene, arsenene and PbI₂ (such as that of Sakano et al.), was worse: their hole barriers were 0.38 eV off (0.73 for phosphorene), and a change of channel 0.41 eV, against 0.73 for predicting none. Beyond those, only the dichalcogenides of Mo and W, PtSe₂, InSe and GaSe were compared. The other properties, the metallic compounds and most of the other contacts weren't.", "properties": {"electron barrier": {"bar": "missed, with an error of 0.23 eV in a change of contact in spectra, against 0.20 for predicting no change, though it met the bar in devices and, over all the spectra, for a change of channel", "least_change_taken_as_resolved": "0.45 eV"}, "hole barrier": {"bar": "missed, with an error of 0.23 eV in a change of contact in spectra, against 0.20 for predicting no change, though it met the bar in devices and, over all the spectra, for a change of channel", "least_change_taken_as_resolved": "0.45 eV"}}, "failed": {"a barrier's change between two contacts, against spectra": "an error in a change of 0.23 eV, against a bar of 0.40 and 0.20 for predicting no change, though it beat that against devices"}}, "limits": "This is an ideal, clean and static contact to an undoped sheet, unlike a metal that is evaporated straight onto one. The free sheet's edges are moved rigidly, which leaves out the contact's screening of the gap and the mixing of their states. Barriers read from transistors can be far lower. Only pure Fe, Co and Ni have spin, and no charge density wave is looked for, though a contact's free top layer can relax into one. The sheet can shift one thin slab's work function by up to about 0.3 eV.", "caution": "Some of these results are doubtful; see the notes after them.", "definitions": "The electron barrier is the sheet's conduction edge less the Fermi level, and the hole barrier the Fermi level less its valence edge. The spacing is between the two facing planes of atoms. The work of separation parts the two without letting either relax.", "free_sheet": {"structure": "1T", "lattice_A": [3.959, 3.959], "ionisation_energy_eV": 4.578, "electron_affinity_eV": 3.926}, "values": {"electron_barrier_eV": 0.891, "hole_barrier_eV": -0.24, "work_function_of_slab_underside_eV": 5.121, "vacuum_level_change_on_adding_sheet_eV": -0.486, "rigid_work_of_separation_J_per_m2": 1.713, "spacing_between_outer_planes_A": 2.55}, "cells": [{"contact_thickness": "4 planes", "contact_strains": [-0.0098, -0.0098], "area_A2": 122.14, "weight": 0.5, "values": {"electron_barrier_eV": 0.876, "hole_barrier_eV": -0.225, "work_function_of_slab_underside_eV": 5.147, "vacuum_level_change_on_adding_sheet_eV": -0.531, "rigid_work_of_separation_J_per_m2": 1.754, "spacing_between_outer_planes_A": 2.546}, "largest_force_eV_per_A": 0.013, "structure_from_learned_potential": {"cell_A": [[11.876, 0.0, 0.0], [-5.938, 10.285, 0.0], [0.0, 0.0, 26.049]], "symbols": ["Te", "Pt", "Te", "Te", "Pt", "Te", "Te", "Pt", "Te", "Te", "Pt", "Te", "Te", "Pt", "Te", "Te", "Pt", "Te", "Te", "Pt", "Te", "Te", "Pt", "Te", "Te", "Pt", "Te", "Re", "Re", "Re", "Re", "Re", "Re", "Re", "Re", "Re", "Re", "Re", "Re", "Re", "Re", "Re", "Re", "Re", "Re", "Re", "Re", "Re", "Re", "Re", "Re", "Re", "Re", "Re", "Re", "Re", "Re", "Re", "Re", "Re", "Re", "Re", "Re", "Re", "Re", "Re", "Re", "Re", "Re", "Re", "Re", "Re", "Re", "Re", "Re", "Re", "Re", "Re", "Re", "Re", "Re", "Re", "Re", "Re", "Re", "Re", "Re", "Re", "Re", "Re", "Re", "Re", "Re", "Re", "Re", "Re", "Re", "Re", "Re", "Re", "Re", "Re", "Re"], "positions_A": [[3.95, 6.775, 18.999], [3.962, 9.063, 17.554], [5.979, 7.939, 16.212], [1.999, 10.196, 19.032], [1.933, 12.498, 17.62], [3.901, 11.364, 16.214], [-0.014, 13.683, 19.049], [0.036, 15.954, 17.612], [2.039, 14.748, 16.057], [7.931, 6.882, 19.027], [7.937, 9.146, 17.554], [9.868, 7.922, 16.072], [5.924, 10.252, 19.009], [5.878, 12.547, 17.557], [7.904, 11.454, 16.208], [3.9, 13.7, 19.002], [3.945, 15.969, 17.578], [5.969, 14.833, 16.076], [11.866, 6.818, 18.992], [11.869, 9.1, 17.572], [13.816, 7.988, 16.086], [9.927, 10.271, 18.999], [9.87, 12.58, 17.622], [11.782, 11.368, 16.055], [7.842, 13.672, 19.033], [7.904, 15.956, 17.576], [9.913, 14.908, 16.045], [-3.43, 9.199, 13.585], [-3.122, 6.497, 13.612], [-0.941, 8.111, 13.587], [1.251, 9.736, 13.612], [-0.614, 5.408, 13.588], [1.564, 7.045, 13.59], [3.747, 8.654, 13.583], [-0.314, 2.71, 13.585], [1.87, 4.329, 13.615], [4.08, 5.952, 13.597], [6.247, 7.579, 13.63], [0.001, -0.003, 13.552], [2.189, 1.615, 13.627], [4.378, 3.236, 13.605], [6.559, 4.874, 13.603], [4.68, 0.553, 13.601], [6.882, 2.167, 13.603], [9.058, 3.773, 13.601], [9.385, 1.083, 13.632], [-1.875, 9.383, 11.451], [-1.563, 6.676, 11.451], [0.625, 8.3, 11.451], [2.813, 9.924, 11.451], [0.938, 5.593, 11.451], [3.125, 7.217, 11.451], [5.313, 8.841, 11.451], [1.25, 2.887, 11.451], [3.438, 4.511, 11.451], [5.625, 6.135, 11.451], [-4.063, 7.759, 11.451], [1.563, 0.18, 11.451], [3.75, 1.804, 11.451], [5.938, 3.428, 11.451], [8.126, 5.052, 11.451], [6.25, 0.722, 11.451], [8.438, 2.346, 11.451], [-1.25, 3.97, 11.451], [10.938, 1.263, 11.451], [-3.438, 9.202, 9.144], [-3.125, 6.496, 9.144], [-0.938, 8.12, 9.144], [1.25, 9.743, 9.144], [-0.625, 5.413, 9.144], [1.563, 7.037, 9.144], [3.75, 8.661, 9.144], [-0.312, 2.706, 9.144], [1.875, 4.33, 9.144], [4.063, 5.954, 9.144], [6.25, 7.578, 9.144], [0.0, 0.0, 9.144], [2.188, 1.624, 9.144], [4.375, 3.248, 9.144], [6.563, 4.872, 9.144], [4.688, 0.541, 9.144], [6.875, 2.165, 9.144], [9.063, 3.789, 9.144], [9.376, 1.083, 9.144], [-1.875, 9.383, 7.0], [-1.563, 6.676, 7.0], [0.625, 8.3, 7.0], [2.813, 9.924, 7.0], [0.938, 5.593, 7.0], [3.125, 7.217, 7.0], [5.313, 8.841, 7.0], [1.25, 2.887, 7.0], [3.438, 4.511, 7.0], [5.625, 6.135, 7.0], [-4.063, 7.759, 7.0], [1.563, 0.18, 7.0], [3.75, 1.804, 7.0], [5.938, 3.428, 7.0], [8.126, 5.052, 7.0], [6.25, 0.722, 7.0], [8.438, 2.346, 7.0], [-1.25, 3.97, 7.0], [10.938, 1.263, 7.0]]}, "structure_after_dft": {"cell_A": [[11.876, 0.0, 0.0], [-5.938, 10.285, 0.0], [0.0, 0.0, 26.049]], "symbols": ["Te", "Pt", "Te", "Te", "Pt", "Te", "Te", "Pt", "Te", "Te", "Pt", "Te", "Te", "Pt", "Te", "Te", "Pt", "Te", "Te", "Pt", "Te", "Te", "Pt", "Te", "Te", "Pt", "Te", "Re", "Re", "Re", "Re", "Re", "Re", "Re", "Re", "Re", "Re", "Re", "Re", "Re", "Re", "Re", "Re", "Re", "Re", "Re", "Re", "Re", "Re", "Re", "Re", "Re", "Re", "Re", "Re", "Re", "Re", "Re", "Re", "Re", "Re", "Re", "Re", "Re", "Re", "Re", "Re", "Re", "Re", "Re", "Re", "Re", "Re", "Re", "Re", "Re", "Re", "Re", "Re", "Re", "Re", "Re", "Re", "Re", "Re", "Re", "Re", "Re", "Re", "Re", "Re", "Re", "Re", "Re", "Re", "Re", "Re", "Re", "Re", "Re", "Re", "Re", "Re"], "positions_A": [[3.966, 6.769, 18.975], [3.962, 9.063, 17.561], [5.976, 7.94, 16.208], [1.973, 10.192, 18.99], [1.93, 12.492, 17.585], [3.895, 11.353, 16.207], [-0.019, 13.677, 19.0], [0.032, 15.955, 17.582], [2.023, 14.738, 16.059], [7.935, 6.86, 18.989], [7.921, 9.145, 17.561], [9.857, 7.925, 16.078], [5.916, 10.248, 18.985], [5.873, 12.532, 17.562], [7.89, 11.45, 16.201], [3.887, 13.678, 18.975], [3.934, 15.954, 17.561], [5.951, 14.827, 16.085], [11.859, 6.814, 18.961], [11.857, 9.105, 17.556], [13.815, 7.976, 16.099], [9.912, 10.285, 18.972], [9.862, 12.575, 17.584], [11.768, 11.374, 16.06], [7.85, 13.681, 18.99], [7.909, 15.953, 17.561], [9.918, 14.91, 16.052], [-3.427, 9.198, 13.554], [-3.13, 6.504, 13.577], [-0.942, 8.118, 13.564], [1.258, 9.745, 13.574], [-0.621, 5.411, 13.565], [1.564, 7.043, 13.565], [3.742, 8.654, 13.551], [-0.314, 2.718, 13.554], [1.87, 4.322, 13.575], [4.06, 5.951, 13.58], [6.244, 7.585, 13.584], [0.0, 0.0, 13.548], [2.183, 1.615, 13.584], [4.379, 3.245, 13.574], [6.56, 4.869, 13.573], [4.69, 0.539, 13.578], [6.874, 2.169, 13.575], [9.062, 3.792, 13.58], [9.384, 1.082, 13.585], [-1.875, 9.383, 11.469], [-1.563, 6.676, 11.469], [0.625, 8.3, 11.469], [2.813, 9.924, 11.469], [0.938, 5.593, 11.469], [3.125, 7.217, 11.469], [5.313, 8.841, 11.469], [1.25, 2.887, 11.469], [3.438, 4.511, 11.469], [5.625, 6.135, 11.469], [-4.063, 7.759, 11.469], [1.563, 0.18, 11.469], [3.75, 1.804, 11.469], [5.938, 3.428, 11.469], [8.126, 5.052, 11.469], [6.25, 0.722, 11.469], [8.438, 2.346, 11.469], [-1.25, 3.97, 11.469], [10.938, 1.263, 11.469], [-3.438, 9.202, 9.127], [-3.125, 6.496, 9.127], [-0.938, 8.12, 9.127], [1.25, 9.743, 9.127], [-0.625, 5.413, 9.127], [1.563, 7.037, 9.127], [3.75, 8.661, 9.127], [-0.312, 2.706, 9.127], [1.875, 4.33, 9.127], [4.063, 5.954, 9.127], [6.25, 7.578, 9.127], [0.0, 0.0, 9.127], [2.188, 1.624, 9.127], [4.375, 3.248, 9.127], [6.563, 4.872, 9.127], [4.688, 0.541, 9.127], [6.875, 2.165, 9.127], [9.063, 3.789, 9.127], [9.376, 1.083, 9.127], [-1.875, 9.383, 7.031], [-1.563, 6.676, 7.031], [0.625, 8.3, 7.031], [2.813, 9.924, 7.031], [0.938, 5.593, 7.031], [3.125, 7.217, 7.031], [5.313, 8.841, 7.031], [1.25, 2.887, 7.031], [3.438, 4.511, 7.031], [5.625, 6.135, 7.031], [-4.063, 7.759, 7.031], [1.563, 0.18, 7.031], [3.75, 1.804, 7.031], [5.938, 3.428, 7.031], [8.126, 5.052, 7.031], [6.25, 0.722, 7.031], [8.438, 2.346, 7.031], [-1.25, 3.97, 7.031], [10.938, 1.263, 7.031]]}}, {"contact_thickness": "5 planes", "contact_strains": [-0.0098, -0.0098], "area_A2": 122.14, "weight": 0.5, "values": {"electron_barrier_eV": 0.906, "hole_barrier_eV": -0.255, "work_function_of_slab_underside_eV": 5.095, "vacuum_level_change_on_adding_sheet_eV": -0.441, "rigid_work_of_separation_J_per_m2": 1.672, "spacing_between_outer_planes_A": 2.554}, "largest_force_eV_per_A": 0.018, "structure_from_learned_potential": {"cell_A": [[11.876, 0.0, 0.0], [-5.938, 10.285, 0.0], [0.0, 0.0, 28.308]], "symbols": ["Te", "Pt", "Te", "Te", "Pt", "Te", "Te", "Pt", "Te", "Te", "Pt", "Te", "Te", "Pt", "Te", "Te", "Pt", "Te", "Te", "Pt", "Te", "Te", "Pt", "Te", "Te", "Pt", "Te", "Re", "Re", "Re", "Re", "Re", "Re", "Re", "Re", "Re", "Re", "Re", "Re", "Re", "Re", "Re", "Re", "Re", "Re", "Re", "Re", "Re", "Re", "Re", "Re", "Re", "Re", "Re", "Re", "Re", "Re", "Re", "Re", "Re", "Re", "Re", "Re", "Re", "Re", "Re", "Re", "Re", "Re", "Re", "Re", "Re", "Re", "Re", "Re", "Re", "Re", "Re", "Re", "Re", "Re", "Re", "Re", "Re", "Re", "Re", "Re", "Re", "Re", "Re", "Re", "Re", "Re", "Re", "Re", "Re", "Re", "Re", "Re", "Re", "Re", "Re", "Re", "Re", "Re", "Re", "Re", "Re", "Re", "Re", "Re", "Re", "Re", "Re", "Re", "Re", "Re", "Re", "Re", "Re", "Re", "Re"], "positions_A": [[9.461, 0.203, 21.288], [9.528, 2.493, 19.84], [11.539, 1.445, 18.319], [7.552, 3.644, 21.25], [7.561, 5.928, 19.834], [9.501, 4.805, 18.33], [5.609, 7.1, 21.255], [5.555, 9.402, 19.867], [7.466, 8.19, 18.305], [13.484, 0.209, 21.308], [13.536, 2.486, 19.876], [15.537, 1.288, 18.317], [11.514, 3.592, 21.262], [11.523, 5.877, 19.817], [13.537, 4.756, 18.467], [9.566, 7.016, 21.294], [9.499, 9.318, 19.889], [11.453, 8.175, 18.469], [17.413, 0.241, 21.26], [17.455, 2.502, 19.828], [19.488, 1.347, 18.326], [15.498, 3.69, 21.286], [15.501, 5.957, 19.81], [17.451, 4.744, 18.352], [13.491, 7.061, 21.268], [13.44, 9.356, 19.813], [15.465, 8.263, 18.473], [-3.429, 9.204, 15.856], [-3.122, 6.489, 15.869], [-0.929, 8.121, 15.886], [1.248, 9.745, 15.841], [-0.629, 5.405, 15.841], [1.564, 7.033, 15.808], [3.753, 8.651, 15.884], [-0.296, 2.704, 15.852], [1.875, 4.333, 15.885], [4.07, 5.951, 15.836], [6.243, 7.589, 15.856], [0.003, -0.008, 15.857], [2.182, 1.628, 15.865], [4.38, 3.246, 15.863], [6.559, 4.862, 15.845], [4.683, 0.523, 15.859], [6.884, 2.161, 15.839], [9.063, 3.796, 15.846], [9.37, 1.078, 15.87], [-1.875, 9.383, 13.702], [-1.563, 6.676, 13.702], [0.625, 8.3, 13.702], [2.813, 9.924, 13.702], [0.938, 5.593, 13.702], [3.125, 7.217, 13.702], [5.313, 8.841, 13.702], [1.25, 2.887, 13.702], [3.438, 4.511, 13.702], [5.625, 6.135, 13.702], [-4.063, 7.759, 13.702], [1.563, 0.18, 13.702], [3.75, 1.804, 13.702], [5.938, 3.428, 13.702], [8.126, 5.052, 13.702], [6.25, 0.722, 13.702], [8.438, 2.346, 13.702], [-1.25, 3.97, 13.702], [10.938, 1.263, 13.702], [-3.438, 9.202, 11.425], [-3.125, 6.496, 11.425], [-0.938, 8.12, 11.425], [1.25, 9.743, 11.425], [-0.625, 5.413, 11.425], [1.563, 7.037, 11.425], [3.75, 8.661, 11.425], [-0.312, 2.706, 11.425], [1.875, 4.33, 11.425], [4.063, 5.954, 11.425], [6.25, 7.578, 11.425], [0.0, 0.0, 11.425], [2.188, 1.624, 11.425], [4.375, 3.248, 11.425], [6.563, 4.872, 11.425], [4.688, 0.541, 11.425], [6.875, 2.165, 11.425], [9.063, 3.789, 11.425], [9.376, 1.083, 11.425], [-1.875, 9.383, 9.147], [-1.563, 6.676, 9.147], [0.625, 8.3, 9.147], [2.813, 9.924, 9.147], [0.938, 5.593, 9.147], [3.125, 7.217, 9.147], [5.313, 8.841, 9.147], [1.25, 2.887, 9.147], [3.438, 4.511, 9.147], [5.625, 6.135, 9.147], [-4.063, 7.759, 9.147], [1.563, 0.18, 9.147], [3.75, 1.804, 9.147], [5.938, 3.428, 9.147], [8.126, 5.052, 9.147], [6.25, 0.722, 9.147], [8.438, 2.346, 9.147], [-1.25, 3.97, 9.147], [10.938, 1.263, 9.147], [-3.438, 9.202, 7.0], [-3.125, 6.496, 7.0], [-0.938, 8.12, 7.0], [1.25, 9.743, 7.0], [-0.625, 5.413, 7.0], [1.563, 7.037, 7.0], [3.75, 8.661, 7.0], [-0.312, 2.706, 7.0], [1.875, 4.33, 7.0], [4.063, 5.954, 7.0], [6.25, 7.578, 7.0], [0.0, 0.0, 7.0], [2.188, 1.624, 7.0], [4.375, 3.248, 7.0], [6.563, 4.872, 7.0], [4.688, 0.541, 7.0], [6.875, 2.165, 7.0], [9.063, 3.789, 7.0], [9.376, 1.083, 7.0]]}, "structure_after_dft": {"cell_A": [[11.876, 0.0, 0.0], [-5.938, 10.285, 0.0], [0.0, 0.0, 28.308]], "symbols": ["Te", "Pt", "Te", "Te", "Pt", "Te", "Te", "Pt", "Te", "Te", "Pt", "Te", "Te", "Pt", "Te", "Te", "Pt", "Te", "Te", "Pt", "Te", "Te", "Pt", "Te", "Te", "Pt", "Te", "Re", "Re", "Re", "Re", "Re", "Re", "Re", "Re", "Re", "Re", "Re", "Re", "Re", "Re", "Re", "Re", "Re", "Re", "Re", "Re", "Re", "Re", "Re", "Re", "Re", "Re", "Re", "Re", "Re", "Re", "Re", "Re", "Re", "Re", "Re", "Re", "Re", "Re", "Re", "Re", "Re", "Re", "Re", "Re", "Re", "Re", "Re", "Re", "Re", "Re", "Re", "Re", "Re", "Re", "Re", "Re", "Re", "Re", "Re", "Re", "Re", "Re", "Re", "Re", "Re", "Re", "Re", "Re", "Re", "Re", "Re", "Re", "Re", "Re", "Re", "Re", "Re", "Re", "Re", "Re", "Re", "Re", "Re", "Re", "Re", "Re", "Re", "Re", "Re", "Re", "Re", "Re", "Re", "Re", "Re"], "positions_A": [[9.454, 0.199, 21.264], [9.523, 2.488, 19.84], [11.536, 1.446, 18.332], [7.545, 3.631, 21.255], [7.544, 5.92, 19.841], [9.49, 4.787, 18.358], [5.596, 7.099, 21.242], [5.541, 9.398, 19.859], [7.43, 8.182, 18.32], [13.478, 0.196, 21.28], [13.537, 2.472, 19.863], [15.529, 1.266, 18.329], [11.519, 3.578, 21.243], [11.526, 5.864, 19.82], [13.543, 4.736, 18.481], [9.557, 7.006, 21.266], [9.485, 9.302, 19.865], [11.435, 8.159, 18.479], [17.394, 0.216, 21.241], [17.446, 2.485, 19.835], [19.46, 1.35, 18.353], [15.493, 3.677, 21.264], [15.492, 5.955, 19.818], [17.455, 4.742, 18.381], [13.483, 7.05, 21.24], [13.425, 9.34, 19.819], [15.455, 8.268, 18.484], [-3.44, 9.207, 15.84], [-3.114, 6.496, 15.838], [-0.925, 8.117, 15.857], [1.248, 9.751, 15.814], [-0.632, 5.407, 15.816], [1.562, 7.037, 15.806], [3.743, 8.651, 15.857], [-0.317, 2.703, 15.848], [1.873, 4.342, 15.856], [4.069, 5.952, 15.811], [6.256, 7.575, 15.85], [0.006, 0.002, 15.838], [2.186, 1.618, 15.841], [4.369, 3.254, 15.835], [6.551, 4.872, 15.836], [4.689, 0.547, 15.849], [6.879, 2.158, 15.832], [9.066, 3.797, 15.834], [9.37, 1.073, 15.841], [-1.875, 9.383, 13.699], [-1.563, 6.676, 13.699], [0.625, 8.3, 13.699], [2.813, 9.924, 13.699], [0.938, 5.593, 13.699], [3.125, 7.217, 13.699], [5.313, 8.841, 13.699], [1.25, 2.887, 13.699], [3.438, 4.511, 13.699], [5.625, 6.135, 13.699], [-4.063, 7.759, 13.699], [1.563, 0.18, 13.699], [3.75, 1.804, 13.699], [5.938, 3.428, 13.699], [8.126, 5.052, 13.699], [6.25, 0.722, 13.699], [8.438, 2.346, 13.699], [-1.25, 3.97, 13.699], [10.938, 1.263, 13.699], [-3.438, 9.202, 11.422], [-3.125, 6.496, 11.422], [-0.938, 8.12, 11.422], [1.25, 9.743, 11.422], [-0.625, 5.413, 11.422], [1.563, 7.037, 11.422], [3.75, 8.661, 11.422], [-0.312, 2.706, 11.422], [1.875, 4.33, 11.422], [4.063, 5.954, 11.422], [6.25, 7.578, 11.422], [0.0, 0.0, 11.422], [2.188, 1.624, 11.422], [4.375, 3.248, 11.422], [6.563, 4.872, 11.422], [4.688, 0.541, 11.422], [6.875, 2.165, 11.422], [9.063, 3.789, 11.422], [9.376, 1.083, 11.422], [-1.875, 9.383, 9.149], [-1.563, 6.676, 9.149], [0.625, 8.3, 9.149], [2.813, 9.924, 9.149], [0.938, 5.593, 9.149], [3.125, 7.217, 9.149], [5.313, 8.841, 9.149], [1.25, 2.887, 9.149], [3.438, 4.511, 9.149], [5.625, 6.135, 9.149], [-4.063, 7.759, 9.149], [1.563, 0.18, 9.149], [3.75, 1.804, 9.149], [5.938, 3.428, 9.149], [8.126, 5.052, 9.149], [6.25, 0.722, 9.149], [8.438, 2.346, 9.149], [-1.25, 3.97, 9.149], [10.938, 1.263, 9.149], [-3.438, 9.202, 7.016], [-3.125, 6.496, 7.016], [-0.938, 8.12, 7.016], [1.25, 9.743, 7.016], [-0.625, 5.413, 7.016], [1.563, 7.037, 7.016], [3.75, 8.661, 7.016], [-0.312, 2.706, 7.016], [1.875, 4.33, 7.016], [4.063, 5.954, 7.016], [6.25, 7.578, 7.016], [0.0, 0.0, 7.016], [2.188, 1.624, 7.016], [4.375, 3.248, 7.016], [6.563, 4.872, 7.016], [4.688, 0.541, 7.016], [6.875, 2.165, 7.016], [9.063, 3.789, 7.016], [9.376, 1.083, 7.016]]}}], "notes_on_the_results": {"notes": ["in the slab's own method the sheet's valence edge lies at −0.09 eV from the Fermi level, so with 0.1 eV of smearing holes enter that band and hold the Fermi level there; the hole barrier uses HSE06's edge with its spin–orbit shift, which lies at +0.33 eV from that one", "a negative hole barrier means that there is none, and its size is overstated, by up to 0.33 eV, since in the slab's own method, which has no spin–orbit coupling, that band begins to fill so much later", "the sheet is chemically bound, by over 1 J/m², so mixed states may lie in its gap, and the barriers only say where the free sheet's edges would lie"]}, "run_times": ["starting structure from the learned potential PET-MAD, 2 runs (103 to 122 atoms): 65 to 74 s each on 16 vCPUs (AMD EPYC).", "r²SCAN+rVV10 relaxation in our DFT code, 2 runs (103 to 122 atoms): 520 to 857 s each on 60 vCPUs (Intel Xeon).", "r²SCAN+rVV10 single point in our DFT code, 2 runs (103 to 122 atoms): 190 to 286 s each on 60 vCPUs (AMD EPYC, Intel Xeon).", "r²SCAN+rVV10 single points on the whole and its two parts in our DFT code, 2 runs (103 to 122 atoms): 142 to 350 s each on 60 vCPUs (Intel Xeon)."]}